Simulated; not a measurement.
{"formula": "Pb4ZrTi3O12", "space_group": "I4mm", "property": "core-level shift in X-ray photoemission", "of": {"line": "Pb 4f", "reference": "lead, in space group 225"}, "method": {"name": "r²SCAN without spin–orbit coupling, with a core electron taken out of one atom in a supercell of 80 atoms, and the valence electrons relaxed (ΔSCF). Our own script subtracts the reference crystal's result", "program": "VASP 6.6.1, with our DFT code and pydefect 0.10.1 for a charged supercell's images", "known_error": "In our tests on 16 lines of oxides with a gap, 11 shifts were 0.4 to 1.5 eV above the measured ones, by 1.1 on average, and the others, which were Ti's and those of the narrow-gap Bi₂O₂Se, were up to 0.8 below them."}, "notes": ["The hole leaves the supercell charged. The screening part includes a correction of +0.34 eV for its periodic images, with the electrons' permittivity of 5.7 to 6.0 that our DFT code gives in r²SCAN.", "Counted from the valence band's top, as the known error's measurements of such crystals are too, a shift tells as much of that top as of the atom's charge. Counted from the Fermi level, as most spectra are, the line would lie higher by up to that top's real distance from the conduction band. The top is r²SCAN's, whose error differs between kinds of state, so a small shift between two crystals with unlike tops may be the functional's.", "A positive shift is a higher binding energy than the reference's. The initial-state part is from the level's depth in the ground state, and the screening part is positive where the hole is screened less well than in the reference. Satellites, vibrations and surfaces are left out.", "The level's depth is from the crystal's own cell, and the screening part from two runs of the supercell with the same settings, with the hole and without. There the hole's atom is a species of its own, and the others may have softer PAW files.", "The reference was calculated at its measured structure.", "The remaining notes are on the crystal's structure and ground state.", "The gap in r²SCAN is typically 20 to 30% too narrow, by our tests."], "structure": {"cell": {"a": 7.869, "c": 8.669}, "sites": [["Pb", "8c", 0.241, 0.241, 0], ["Zr", "2a", 0, 0, 0.2853], ["Ti", "2a", 0, 0, 0.7703], ["Ti", "4b", 0, 0.5, 0.2744], ["O", "2a", 0, 0, 0.0594], ["O", "2a", 0, 0, 0.5675], ["O", "4b", 0, 0.5, 0.0734], ["O", "8d", 0.2482, 0, 0.8185], ["O", "8d", 0.2601, 0, 0.3261]], "relaxed_in": "r²SCAN", "starting_structure": "an ordered model of a disordered alloy, made by putting other elements into a structure from the Materials Project or the Crystallography Open Database and relaxing it with the learned potential PET-OMat"}, "values": {"binding_energy_from_the_valence_band_top_eV": 136.67, "binding_energy_shift_eV": -0.23, "initial_state_part_eV": -1.77, "screening_part_eV": 1.54, "counted_from": "the valence band's top", "reference_counted_from": "the Fermi level"}, "ground_state": {"method": "r²SCAN", "program": "our DFT code", "energy_above_hull_meV_per_atom": 17, "magnetic_order": "none"}, "run_times": {"this_property": ["Our DFT code, r²SCAN DFPT permittivity and Born charges with their ground state (20 atoms, 4×4×4 k-mesh, further k-points of its own for the field's response): 15 s on 16 vCPUs (AMD EPYC).", "pydefect, image-charge correction: 1 s on 4 vCPUs (Intel Xeon).", "Its runs, timed or not, include those on its reference."]}}